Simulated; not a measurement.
{"formula": "Ti3Rh4Au", "space_group": "P4/mmm", "property": "plasma frequency and Fermi velocity", "method": {"name": "r²SCAN", "program": "The DFT code and BoltzTraP2 26.3.1", "known_error": "In our tests on 28 metals, its plasma frequencies missed the measured ones by 13% in the median and were mostly too high, most of all in the magnets Fe and FeSn, at 1.7 and 2.6 times the measured."}, "notes": ["BoltzTraP2 interpolated the bands from 405 irreducible k-points. The sums over the Fermi surface are at 300 K, without spin–orbit coupling. The plasma frequency is Drude's, unscreened. All electrons are taken to have one mean free path λ, which isn't calculated. Correlations that make electrons heavier are left out."], "values": {"plasma_frequency_eV": 2.86, "rms_fermi_velocity_1e5_m_per_s": 2.98, "resistivity_times_mean_free_path_1e-16_ohm_m2": 20.3, "lowest_plasma_frequency_eV": 2.09, "highest_plasma_frequency_eV": 3.99, "resistivity_times_mean_free_path_along_best_axis_1e-16_ohm_m2": 10.6, "resistivity_times_mean_free_path_along_worst_axis_1e-16_ohm_m2": 37.4}, "structure": {"cell": {"a": 4.226, "c": 6.68}, "sites": [["Ti", "1a", 0, 0, 0], ["Ti", "1b", 0, 0, 0.5], ["Ti", "1c", 0.5, 0.5, 0], ["Rh", "4i", 0, 0.5, 0.2253], ["Au", "1d", 0.5, 0.5, 0.5]], "relaxed_in": "r²SCAN", "starting_structure": "a calculated one from the Alexandria database"}, "ground_state": {"method": "r²SCAN", "program": "dft", "energy_above_hull_meV_per_atom": 59, "magnetic_order": "none"}, "notes_on_the_results": {"notes": ["The plasma frequency is 2.09 eV in the ab plane and 3.99 along c, with a root mean square of 2.86. On their own k-mesh, these sums have 0.53 states per eV and atom at the Fermi level.", "The resistivity times λ is 37.4 × 10⁻¹⁶ Ω m² in the ab plane and 10.6 along c, with a harmonic mean of 20.3.", "The remaining notes are on the crystal's structure and ground state.", "Another structure of this formula, one built by analogy with a form of LiTi₃Rh₄, in space group R-3m, lies 38 meV per atom below the crystal."]}, "run_times": {"this_property": ["r²SCAN single point with band energies, 2 runs (8 atoms, 384 k-points): 23 s (bands at 75 k-points) and 27 s (bands at 168 k-points) on 4 vCPUs (Intel Xeon).", "r²SCAN single point with band energies, 3 runs (8 atoms, 384 k-points): from 6 s (bands at 320 k-points) to 19 s (bands at 405 k-points) on 16 vCPUs, summing to 37 s.", "BoltzTraP2, band interpolation and Boltzmann transport, 3 runs (8 atoms): from 5 s (9 bands, 75 irreducible k-points) to 6 s (10 bands, 168 irreducible k-points) on 4 vCPUs (AMD EPYC), summing to 16 s.", "Together these used 14 vCPU-minutes."]}}